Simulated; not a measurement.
{"material": "amorphous Al₈₀La₂₀ oxide", "nominal_atomic_percent": {"Al": 32.0, "La": 8.0, "O": 60.0}, "how_its_cells_were_made": "The learned potential PET-MAD-S 1.6 cooled 6 melts of about 100 atoms (starting temperature 3300 to 3700 K) at 72 to 81 K/ps, with its pressure corrected to DFT's, to 45% of their starting temperature, and then to 300 K in a few ps. VASP, in r²SCAN+rVV10 without spin, then relaxed each glass's atoms and volume at 0 K. Springs kept the hot anions from pairing. So fast a quench leaves more disorder than a real glass has, and the composition may really crystallise or unmix.", "cells": 6, "density": {"method": "The volume that VASP's r²SCAN+rVV10 gave after the learned potential's quench.", "known_error": "It was 4% from the measured density (root mean square) in 45 oxide glasses and dense films.", "g_per_cm3": 3.95}, "thermal_conductivity": {"method": "Calculated by the harmonic theory of Allen and Feldman, in r²SCAN+rVV10 without spin, by our plane-wave PAW DFT code. That relaxed each cell's atoms again at its volume, to 0.003 eV/Å, and found its force constants by perturbation theory, at 500 eV and Γ. They were interpolated to 4×4×4 wavevectors, with the long-ranged forces of the Born charges. A mode's diffusivity sums its couplings to the others by the heat flux, and we gave that sum's delta function a Gaussian's standard deviation of 1.3 to 1.4 meV, which is four spacings of the lower half of the modes. The modes have Bose–Einstein statistics, and the structure is frozen at every temperature. Anharmonicity, the long free paths of sound waves, any electrons' heat and a film's interfaces are left out.", "known_error": "It usually reads low, and it failed its check on films. For about 55 bulk oxide glasses at room temperature, it gave a median 0.8 of the measured value, and 0.65 to 1.1 for eight in ten. About a quarter of those were measured as diffusivities, which we multiplied by our own heat capacities. For 19 oxide and nitride films the median was 0.8 too, but that range was 0.5 to 1.6, and it predicted the changes between one laboratory's films no better than assuming none. In–Zn and In–Ga–Zn oxides read 0.45 to 0.75, and no oxide of Hf or Zr could be checked. Other temperatures are nearly unchecked, and the cold values can be much lower still, as Si₃N₄'s was at 100 K.", "numerical_tests": "In tests on three to fourteen oxide cells each, other k-points, a higher cutoff or HSE06 moved the value at 300 K by under 2%. Twice the atoms moved Al₂O₃'s by 2%, and SiO₂'s by −1 ± 8%. VASP's force constants, with our own sum, agreed within 3% in two cells.", "at_300_k_w_per_m_k": 1.03, "its_standard_error_over_the_cells": 0.02, "by_cell_at_300_k_w_per_m_k": {"1": 1.04, "2": 1.0, "3": 0.996, "4": 1.08, "5": 1.08, "6": 0.989}, "thermal_diffusivity_at_300_k_mm2_per_s": 0.452, "by_temperature_w_per_m_k": {"100 K": 0.427, "150 K": 0.649, "200 K": 0.818, "250 K": 0.941, "300 K": 1.03, "400 K": 1.15, "500 K": 1.22, "600 K": 1.26}}, "minimum_thermal_conductivity": {"method": "Cahill and Pohl's formula, for comparison, with the speeds of sound from Voigt's averages of VASP's r²SCAN+rVV10 elastic constants. For those a learned potential proposed how the ions follow a strain.", "known_error": "For about 75 oxides and nitrides, the value at 300 K was a median 1.0 times the measured one, and 0.7 to 1.6 for eight in ten. Such cells' Young's moduli average about a fifth under the measured ones, so the speeds are probably a tenth low.", "longitudinal_and_transverse_speeds_km_per_s": [6.44, 3.37], "at_300_k_w_per_m_k": 1.1, "at_high_temperature_w_per_m_k": 1.4}, "thermodynamics": {"method": "Our harmonic sums over the same r²SCAN+rVV10 modes of our DFT code, at constant volume.", "known_error": "They weren't checked against measurements. They leave out anharmonicity, expansion, the glass transition and the configurational entropy.", "heat_capacity_j_per_g_k": {"100 K": 0.201, "150 K": 0.324, "200 K": 0.428, "250 K": 0.512, "300 K": 0.578, "400 K": 0.668, "500 K": 0.723, "600 K": 0.757}, "vibrational_entropy_at_300_k_j_per_k_and_mole_of_atoms": 15.9, "zero_point_energy_mev_per_atom": 83.2}, "vibrations": {"method": "Our sums over the same harmonic r²SCAN+rVV10 modes and Allen–Feldman diffusivities of our DFT code, with the cells pooled. A participation ratio is 1 where all atoms share a mode's energy equally.", "known_error": "They weren't checked against measurements. In four cells of various glasses, VASP's wavenumbers agreed within about 5 cm⁻¹ (root mean square). So small a cell describes the lowest band poorly, and overstates a localised mode's participation ratio.", "columns": ["per cent of the modes", "their mean diffusivity in mm²/s", "per cent of the conductivity at 300 K", "their mean participation ratio at Γ", "per cent of the infrared intensity at Γ, by the Born charges of every cell"], "by_wavenumber_per_cm": {"0 to 100": [5.9, 0.65, 12.3, 0.12, 1.2], "100 to 200": [13.3, 0.508, 21.0, 0.37, 4.6], "200 to 300": [15.0, 0.512, 22.1, 0.48, 6.9], "300 to 400": [14.3, 0.498, 18.4, 0.48, 10.3], "400 to 500": [11.7, 0.433, 11.4, 0.44, 10.8], "500 to 600": [9.8, 0.33, 6.1, 0.37, 13.9], "600 to 700": [9.9, 0.261, 4.0, 0.32, 18.2], "700 to 800": [9.5, 0.234, 2.7, 0.25, 19.0], "800 to 900": [7.7, 0.225, 1.7, 0.19, 10.9], "900 to 1000": [2.6, 0.174, 0.3, 0.07, 3.6], "1000 to 1100": [0.4, 0.058, 0.0, 0.02, 0.5]}}, "dielectric_response": {"method": "Perturbation theory in r²SCAN+rVV10 by our DFT code, on a shifted 2×2×2 mesh, with the ions' part from the harmonic modes at Γ. One soft mode can dominate that part in a cell, so these are medians over every cell.", "known_error": "These weren't themselves checked against measurements. In 356 oxide cells both constants were a median 2% above those of a method in VASP, whose static constant erred by about 25% against measured oxides. That one was 1.6 to 1.8 times too high for five of nine films with much La or Zr, and only 0.4 to 0.6 of the four highest measured constants, those of Nb₂O₅, SrTa₂O₆, LaLuO₃ and a bismuth borate.", "electronic_dielectric_constant": 3.11, "static_dielectric_constant": 12.0, "mean_born_charges_e": {"Al": 2.71, "La": 3.95, "O": -1.97}}, "run_times": ["r²SCAN+rVV10 relaxation, perturbation theory with a field and Allen–Feldman sums in our DFT code, 6 runs (100 atoms): 383 to 496 s each on 16 vCPUs (AMD EPYC)."]}